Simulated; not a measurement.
{"formula": "HfSnS4", "space_group": "C2/m", "property": "one free layer's structure and bands, and the energy to peel it off the crystal", "method": {"name": "r²SCAN+rVV10, with HSE06 for the gap that is marked so", "program": "dft", "known_error": "In our tests its exfoliation energies lay within the wide scatter of measurements for three crystals and 35% under the one measurement for a fourth, the gaps of 11 monolayers were on average a fifth narrower than tunnelling spectra give on a substrate (which itself narrows them), and the ionisation energies of three dichalcogenides were within 0.15 eV of the usual values on a substrate, so that with the narrow gaps their affinities came out 0.4 to 0.6 eV too large, while wide-gap BN's ionisation energy was 1.5 eV too small. Those tests were all without HSE06."}, "notes": ["The layer's other figures leave out spin–orbit coupling.", "The shortest contact between the crystal's layers is S–S.", "The layer was relaxed with about 14 Å of vacuum between its images, keeping its symmetry, and wasn't tested for distortions or unstable vibrations. Its cell is converged to about 0.3% by its stress, with any steps made between relaxations in fixed cells.", "The space group and the ground state are the bulk crystal's, as are the sizes of the errors in the later notes, though their warnings about the method hold for the layer too."], "caution": "Some of these results are doubtful; see the notes after them.", "values": {"exfoliation_energy_meV_per_Å2": 16.5, "exfoliation_energy_meV_per_atom": 64, "layer_band_gap_eV": 0.69, "layer_gap_is_direct": false, "layer_least_direct_gap_eV": 1.38, "layer_valence_top_at": "Γ", "layer_conduction_bottom_at": "S", "layer_band_gap_hse06_eV": 1.2, "layer_band_gap_with_spin_orbit_eV": 0.65, "layer_ionisation_energy_eV": 6.92, "layer_electron_affinity_eV": 6.23, "layer_magnetic_order": "none", "layer_thickness_between_outermost_nuclei_Å": 2.91, "layer_strain_when_freed_percent": 0.0, "layer_spacing_in_the_crystal_Å": 5.94, "shortest_contact_between_layers_Å": 3.67}, "structure": {"free_layer": {"layer_group_in_its_standard_setting": "p2/m11", "cell": {"a": 3.637, "b": 6.375, "gamma": 90.0}, "columns": ["element", "x", "y", "height_Å"], "atoms": [["Hf", 0.0, 0.0, 0.0], ["Sn", 0.5, 0.5, 0.0], ["S", 0.0, 0.6639, -1.453], ["S", 0.5, 0.1604, -1.452], ["S", 0.5, 0.8396, 1.452], ["S", 0.0, 0.3361, 1.453]], "relaxed_in": "r²SCAN+rVV10"}, "bulk_crystal": {"cell": {"a": 13.392, "b": 3.637, "c": 6.375, "beta": 117.42}, "sites": [["Hf", "2a", 0, 0, 0], ["Sn", "2d", 0, 0.5, 0.5], ["S", "4i", 0.1224, 0, 0.4545], ["S", "4i", 0.3781, 0, 0.0427]], "relaxed_in": "r²SCAN+rVV10", "starting_structure": "a calculated one from the Alexandria database"}}, "ground_state": {"method": "r²SCAN+rVV10", "program": "dft", "energy_above_hull_meV_per_atom": 61, "magnetic_order": "none"}, "notes_on_the_results": {"notes": ["Where the edges lie is less sure than the gap, since other valleys may come close.", "In HSE06, by the DFT code, at the same positions and without spin–orbit coupling, the layer's gap is 1.20 eV, indirect by 0.71 eV. The crystal's gap in HSE06 is 0.91 eV.", "In the DFT code's r²SCAN+rVV10, the layer's gap is 0.65 eV with spin–orbit coupling and 0.69 eV without.", "The remaining notes are on the crystal's structure and ground state.", "In r²SCAN+rVV10, a gap as narrow as this crystal's is often half the real one, or less."]}, "run_times": {"this_property": ["r²SCAN+rVV10 single point, 9 runs (6 atoms): from 8 s (30 k-points) to 21 s (315 k-points) on 4 vCPUs, summing to 2.3 min.", "r²SCAN+rVV10 single point (6 atoms, 315 k-points): 8 s on 16 vCPUs (AMD EPYC).", "r²SCAN+rVV10 relaxation in a fixed cell, 3 runs (6 atoms, 45 k-points, cell with vacuum): from 8 s (4 steps) to 9 s (5 steps) on 16 vCPUs (AMD EPYC), summing to 26 s.", "r²SCAN+rVV10 single point with band energies, 2 runs (6 atoms, 45 k-points, bands at 115 k-points, cell with vacuum): 8 to 9 s each on 16 vCPUs (AMD EPYC).", "r²SCAN+rVV10 single point with band energies, 2 runs (6 atoms, 45 k-points, bands at 29 k-points, cell with vacuum): 14 to 15 s each on 4 vCPUs (Intel Xeon).", "HSE06 single point with band energies (6 atoms, 70 k-points, bands at 5 k-points): 25 s on 32 vCPUs (AMD EPYC).", "HSE06 single point with band energies (6 atoms, 135 k-points, bands at 2 k-points): 18 s on 16 vCPUs (AMD EPYC).", "r²SCAN+rVV10+SOC single point with band energies (6 atoms, 30 k-points, bands at 13 k-points): 11 s on 16 vCPUs (AMD EPYC).", "Together these used 46 vCPU-minutes."]}}